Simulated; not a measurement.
{"material": "amorphous Ni₅₄Ti₂₇Hf₁₉", "nominal_atomic_percent": {"Hf": 19.0, "Ni": 54.0, "Ti": 27.0}, "how_its_cells_were_made": "The learned potential PET-MAD-S 1.6 cooled 6 melts of about 100 atoms (starting temperature 1900 to 2100 K) at 15 to 16 K/ps, with its pressure corrected to DFT's, to 45% of their starting temperature, and then to 300 K in a few ps. VASP, in r²SCAN at one k-point, without spin, then relaxed each glass's atoms and volume at 0 K. So fast a quench leaves more disorder than a real glass has, and the composition may really crystallise or unmix.", "cell": "Number 6 of 6. One cell's values scatter about the glass's.", "atoms_in_the_cell": {"Hf": 19, "Ni": 54, "Ti": 27}, "structure": {"method": "A learned potential's quench, relaxed in r²SCAN by VASP.", "cubic_cell_side_angstrom": 11.226, "positions_angstrom": {"Hf": [[8.1, 6.05, 2.33], [9.96, 7.95, 4.15], [0.95, 6.94, 0.06], [5.35, 8.32, 5.43], [0.56, 5.2, 7.18], [4.01, 10.92, 4.86], [9.25, 4.31, 9.08], [3.93, 5.88, 6.94], [4.87, 9.4, 10.38], [6.94, 2.9, 1.87], [9.75, 9.0, 7.78], [1.66, 7.85, 8.33], [8.8, 1.21, 3.89], [0.94, 9.8, 5.22], [1.9, 11.0, 2.39], [1.22, 4.12, 2.32], [8.28, 11.06, 1.13], [10.76, 1.58, 1.56], [10.32, 0.86, 6.84]], "Ni": [[2.5, 5.39, 9.08], [3.36, 7.33, 10.26], [8.31, 9.16, 10.21], [4.1, 1.39, 6.79], [10.58, 2.26, 10.12], [5.43, 10.56, 7.63], [2.78, 8.19, 5.92], [6.53, 6.59, 6.95], [8.21, 6.9, 8.99], [11.22, 10.32, 0.73], [10.61, 6.64, 8.84], [10.26, 10.38, 2.96], [5.91, 0.84, 0.47], [7.59, 4.63, 11.16], [1.66, 0.93, 6.36], [6.69, 5.04, 8.89], [4.22, 8.32, 7.88], [5.51, 6.99, 9.22], [8.42, 2.03, 11.07], [3.64, 0.04, 0.5], [3.79, 6.6, 4.19], [0.11, 2.86, 7.89], [0.01, 7.49, 6.33], [10.85, 8.78, 10.07], [4.52, 3.63, 5.72], [6.63, 10.91, 5.4], [1.55, 1.37, 0.08], [5.94, 7.49, 2.99], [0.63, 10.33, 8.1], [10.76, 6.25, 2.21], [9.83, 3.82, 3.0], [0.3, 0.91, 4.24], [7.93, 1.74, 6.12], [4.76, 3.52, 8.18], [6.49, 0.3, 2.98], [0.72, 8.52, 2.55], [2.36, 4.49, 5.03], [2.81, 5.03, 0.46], [8.02, 10.87, 7.37], [6.25, 1.54, 7.77], [3.07, 8.78, 3.52], [3.11, 3.1, 9.87], [9.44, 3.65, 6.54], [8.58, 1.88, 8.53], [9.46, 10.34, 5.25], [5.73, 5.18, 1.48], [10.29, 5.47, 4.76], [2.74, 8.88, 1.05], [2.18, 6.62, 2.26], [4.35, 1.28, 2.71], [9.52, 6.47, 11.02], [6.77, 9.02, 1.09], [7.69, 6.79, 4.72], [7.92, 8.73, 6.03]], "Ti": [[6.81, 8.72, 8.18], [2.7, 2.16, 4.32], [9.78, 4.21, 0.73], [10.1, 11.21, 9.95], [5.82, 5.37, 4.51], [4.31, 7.13, 1.31], [7.15, 0.06, 9.6], [4.77, 5.0, 10.4], [9.69, 8.47, 1.19], [6.47, 2.78, 9.93], [5.87, 2.09, 4.61], [2.55, 3.16, 7.22], [0.98, 3.93, 10.33], [6.88, 3.82, 6.95], [0.11, 3.19, 5.02], [8.93, 6.2, 6.7], [7.52, 9.38, 3.54], [1.86, 10.04, 10.38], [3.06, 10.38, 7.58], [3.64, 2.55, 0.88], [6.96, 7.09, 11.08], [8.12, 4.02, 4.54], [3.96, 4.43, 2.95], [4.27, 1.05, 9.43], [4.82, 9.94, 2.18], [1.37, 6.61, 4.43], [1.49, 1.2, 8.94]]}}, "density": {"method": "The volume that VASP's r²SCAN gave after the learned potential's quench.", "known_error": "Against 31 measured amorphous metals it was 3% high on average, and its root-mean-square error in a change was 9%.", "g_per_cm3": 9.22}, "resistivity": {"method": "Calculated by the Kubo–Greenwood formula, in r²SCAN without spin, by our plane-wave PAW DFT code, at 500 eV on a shifted 3×3×3 mesh. The formula's delta function is broadened to a half-width of 0.1 eV at 1/e of its height. The conductivity is averaged over the axes. The structure is VASP's relaxed one, with no thermal motion, so the temperature enters only by the Fermi function. Spin–orbit coupling, localisation beyond the cell, and a real sample's impurities, voids and surfaces are left out.", "known_error": "It narrowly missed our bar on 93 measured amorphous metals with under 40% of Mn, Fe and Co. It was about 10% low on average, and the root-mean-square error of the logarithm was 26% (32% among films), against 53% for one constant. By a split made afterwards, the 71 that are based on transition metals give 21% against 28%, with 83% of clearly different pairs in the right order, where our bar is 85%. All ten that measure over 300 µΩ cm came out at 0.4 to 0.7 of that. Only one of the 93 held nitrogen, and none was a boride or phosphide of an early transition metal.", "at_300_k_microohm_cm": 211.0, "at_other_broadenings_microohm_cm": {"0.05 eV": 217.0, "0.2 eV": 203.0, "0.4 eV": 187.0}, "notes_on_the_results": {"cautions": ["The ten checked alloys that were calculated at over 200 µΩ cm came out at 0.5 to 1.4 of their measured values, and mostly too low."]}}, "density_of_states": {"method": "Our sums over the same levels, in r²SCAN without spin, by our plane-wave PAW DFT code, each broadened by exp(−x²/s²) with s = 0.15 eV, and counting both spins.", "known_error": "It wasn't checked against measurements. A measured Sommerfeld coefficient is larger than the bare one, by the electrons' coupling to vibrations and spins.", "at_the_fermi_level_per_ev_and_atom": 0.77}, "run_times": ["r²SCAN ground state and Kubo–Greenwood sums in our DFT code (100 atoms): 406 s on 16 vCPUs (AMD EPYC)."]}